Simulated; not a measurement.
{"series": "Ru in place of Si at the interfaces of CoSi2 (fluorite)", "what_changes": "the other material or the faces that meet", "about": "These values are gathered from the members' own records, and the series may have further members that aren't given here. A pair of members is compared in the methods that have both. The methods disagree on it if two put it in opposite orders, each by more than any stated margin, and it's otherwise too close to tell if one is within that margin. Signs are counted likewise. A percentage is null where the mean size is within the margin. Agreement between methods doesn't show that they're right.", "quantities": [{"quantity": "segregation energy, in eV: the guest's lowest form at the interface less its lowest in the bulk, so negative where it's bound", "methods_and_checks": [{"for": ["coincidence interface of Si-terminated CoSi2(111) with two sheets of graphene"], "about": "r²SCAN+rVV10 relaxations, from a learned potential's search, with the other methods as single points on those structures, scaled to their own lattices. They're at 0 K, with one guest in a small periodic cell. A guest is kept to its named sort of site, in the bulk too, though it may prefer another. In our tests on 6 cases at interfaces, twice the area moved the lowest segregation energy by 0.04 eV on average (8% of the mean size, and at most 0.11 eV), and the change in the work of separation by 0.07 eV on average (8% of the mean size, and at most 0.18 eV). Harder searches on other potentials found a form over 0.05 eV lower, in the bulk or at the interface, in none of 20 random cases, and on the faces in 4 of 20. None of those tests had a compound wire or SiO2. Too few measurements could be compared to pass or fail our segregation energies at interfaces. Against the only one, a loosely measured enthalpy at Al's interface with Al₂O₃, r²SCAN bound the guest too weakly, by 57% of the measured size."}, {"for": ["coincidence interface of Si-terminated CoSi2(111) with β-Si3N4(0001)", "coincidence interface of Si-terminated CoSi2(111) with N-terminated WC-type TaN(0001)", "coincidence interface of Si-terminated CoSi2(111) with Ru(0001)", "coincidence interface of Si-terminated CoSi2(111) with Ta-terminated WC-type TaN(0001)", "coincidence interface of Si-terminated CoSi2(111) with Ti(0001)"], "about": "r²SCAN relaxations, from a learned potential's search, with the other methods as single points on those structures, scaled to their own lattices. They're at 0 K, with one guest in a small periodic cell. A guest is kept to its named sort of site, in the bulk too, though it may prefer another. In our tests on 6 cases at interfaces, twice the area moved the lowest segregation energy by 0.04 eV on average (8% of the mean size, and at most 0.11 eV), and the change in the work of separation by 0.07 eV on average (8% of the mean size, and at most 0.18 eV). Harder searches on other potentials found a form over 0.05 eV lower, in the bulk or at the interface, in none of 20 random cases, and on the faces in 4 of 20. None of those tests had a compound wire or SiO2. Too few measurements could be compared to pass or fail our segregation energies at interfaces. Against the only one, a loosely measured enthalpy at Al's interface with Al₂O₃, r²SCAN bound the guest too weakly, by 57% of the measured size."}], "members": [{"member": "coincidence interface of Si-terminated CoSi2(111) with two sheets of graphene", "r²SCAN+rVV10": -0.67, "rev-vdW-DF2": -0.44, "RPBE+D4": -0.93}, {"member": "coincidence interface of Si-terminated CoSi2(111) with β-Si3N4(0001)", "note": "This cell is only 7.5 Å wide, so its energies depend on the coverage. ", "r²SCAN": -0.44, "PBEsol": -0.41, "RPBE": -0.37}, {"member": "coincidence interface of Si-terminated CoSi2(111) with N-terminated WC-type TaN(0001)", "r²SCAN": -0.59, "PBEsol": -0.58, "RPBE": -0.72}, {"member": "coincidence interface of Si-terminated CoSi2(111) with Ru(0001)", "r²SCAN": -0.09, "PBEsol": -0.23, "RPBE": -0.27}, {"member": "coincidence interface of Si-terminated CoSi2(111) with Ta-terminated WC-type TaN(0001)", "note": "A form that counts at the interface moves three or more of the host's atoms by over 0.6 Å in this narrow cell, so its energy may depend on the coverage. ", "r²SCAN": -0.96, "PBEsol": -1.12, "RPBE": -1.08}, {"member": "coincidence interface of Si-terminated CoSi2(111) with Ti(0001)", "note": "A form at the interface that relaxed about 0.3 eV lower isn't counted, since in it the materials mixed. In r²SCAN, at the interface, the cell without the guest is magnetic, which may be an artefact.", "r²SCAN": -0.07, "PBEsol": -0.17, "RPBE": -0.13}], "agreement": {"margin": 0.05, "all methods": {"on_each_member's_sign": {"agree": 6, "disagree": 0}, "on_each_pair's_order": {"agree": 9, "disagree": 0, "too_close_to_tell": 1}}, "PBEsol against r²SCAN": {"on_each_member's_sign": {"agree": 5, "disagree": 0}, "on_each_pair's_order": {"agree": 9, "disagree": 0, "too_close_to_tell": 1}, "mean_difference": -0.072, "mean_absolute_difference_as_percent_of_the_mean_size": 20.5, "mean_absolute_difference_in_changes_between_members_as_percent_of_their_mean_size": 23.2}, "RPBE against r²SCAN": {"on_each_member's_sign": {"agree": 5, "disagree": 0}, "on_each_pair's_order": {"agree": 9, "disagree": 0, "too_close_to_tell": 1}, "mean_difference": -0.084, "mean_absolute_difference_as_percent_of_the_mean_size": 26.0, "mean_absolute_difference_in_changes_between_members_as_percent_of_their_mean_size": 25.0}}}, {"quantity": "change in the ideal work of separation, in eV for each guest, when the interface is parted into two free faces, with the guest on the face of the wire", "methods_and_checks": [{"for": ["coincidence interface of Si-terminated CoSi2(111) with two sheets of graphene"], "about": "r²SCAN+rVV10 relaxations, from a learned potential's search, with the other methods as single points on those structures, scaled to their own lattices. They're at 0 K, with one guest in a small periodic cell. A guest is kept to its named sort of site, in the bulk too, though it may prefer another. In our tests on 6 cases at interfaces, twice the area moved the lowest segregation energy by 0.04 eV on average (8% of the mean size, and at most 0.11 eV), and the change in the work of separation by 0.07 eV on average (8% of the mean size, and at most 0.18 eV). Harder searches on other potentials found a form over 0.05 eV lower, in the bulk or at the interface, in none of 20 random cases, and on the faces in 4 of 20. None of those tests had a compound wire or SiO2. This sort missed its lab check, of the sign of a guest's effect on adhesion. With the guest in the lowest form that counted on either face, r²SCAN (in some cases r²SCAN+rVV10) had the right sign in 12 of 13 cases where it lowers a measured adhesion, and in 6 of 11 where it raises one (3 of 11 before we found values on oxides' faces unsound, and stopped counting them). With the guest kept on the wire's face those were 9 of 13 and 9 of 11. Most of the measurements are loose, and a bare face can be far more reactive than a real one."}, {"for": ["coincidence interface of Si-terminated CoSi2(111) with β-Si3N4(0001)", "coincidence interface of Si-terminated CoSi2(111) with N-terminated WC-type TaN(0001)", "coincidence interface of Si-terminated CoSi2(111) with Ru(0001)", "coincidence interface of Si-terminated CoSi2(111) with Ta-terminated WC-type TaN(0001)", "coincidence interface of Si-terminated CoSi2(111) with Ti(0001)"], "about": "r²SCAN relaxations, from a learned potential's search, with the other methods as single points on those structures, scaled to their own lattices. They're at 0 K, with one guest in a small periodic cell. A guest is kept to its named sort of site, in the bulk too, though it may prefer another. In our tests on 6 cases at interfaces, twice the area moved the lowest segregation energy by 0.04 eV on average (8% of the mean size, and at most 0.11 eV), and the change in the work of separation by 0.07 eV on average (8% of the mean size, and at most 0.18 eV). Harder searches on other potentials found a form over 0.05 eV lower, in the bulk or at the interface, in none of 20 random cases, and on the faces in 4 of 20. None of those tests had a compound wire or SiO2. This sort missed its lab check, of the sign of a guest's effect on adhesion. With the guest in the lowest form that counted on either face, r²SCAN (in some cases r²SCAN+rVV10) had the right sign in 12 of 13 cases where it lowers a measured adhesion, and in 6 of 11 where it raises one (3 of 11 before we found values on oxides' faces unsound, and stopped counting them). With the guest kept on the wire's face those were 9 of 13 and 9 of 11. Most of the measurements are loose, and a bare face can be far more reactive than a real one."}], "members": [{"member": "coincidence interface of Si-terminated CoSi2(111) with two sheets of graphene", "r²SCAN+rVV10": -0.03, "rev-vdW-DF2": -0.05, "RPBE+D4": -0.04}, {"member": "coincidence interface of Si-terminated CoSi2(111) with β-Si3N4(0001)", "note": "This cell is only 7.5 Å wide, so its energies depend on the coverage. So its faces are metastable, and the value of a guest that disturbs them is unsure by up to about 0.8 eV. ", "r²SCAN": -0.27, "PBEsol": -0.39, "RPBE": -0.41}, {"member": "coincidence interface of Si-terminated CoSi2(111) with N-terminated WC-type TaN(0001)", "note": "The clean CoSi2 parts more easily within itself, so this isn't where the joint would break, and its own atoms may also gain by staying on the other face. So its faces are metastable, and the value of a guest that disturbs them is unsure by up to about 1.6 eV.", "r²SCAN": -0.2, "PBEsol": -0.26, "RPBE": -0.1}, {"member": "coincidence interface of Si-terminated CoSi2(111) with Ru(0001)", "note": "The clean CoSi2 parts more easily within itself, so this isn't where the joint would break, and its own atoms may also gain by staying on the other face.", "r²SCAN": -0.71, "PBEsol": -0.61, "RPBE": -0.55}, {"member": "coincidence interface of Si-terminated CoSi2(111) with Ta-terminated WC-type TaN(0001)", "note": "A form that counts at the interface moves three or more of the host's atoms by over 0.6 Å in this narrow cell, so its energy may depend on the coverage. The clean CoSi2 parts more easily within itself, so this isn't where the joint would break, and its own atoms may also gain by staying on the other face.", "r²SCAN": 0.16, "PBEsol": 0.27, "RPBE": 0.26}, {"member": "coincidence interface of Si-terminated CoSi2(111) with Ti(0001)", "note": "A form at the interface that relaxed about 0.3 eV lower isn't counted, since in it the materials mixed. In r²SCAN, at the interface, the cell without the guest is magnetic, which may be an artefact. In r²SCAN, PBEsol and RPBE, on the faces, the cell without the guest is magnetic, and the guest can change its moments. The clean CoSi2 parts more easily within itself, so this isn't where the joint would break, and its own atoms may also gain by staying on the other face. ", "r²SCAN": -0.71, "PBEsol": -0.68, "RPBE": -0.69}], "agreement": {"margin": 0.05, "all methods": {"on_each_member's_sign": {"agree": 5, "disagree": 0, "too_close_to_tell": 1}, "on_each_pair's_order": {"agree": 9, "disagree": 0, "too_close_to_tell": 1}}, "PBEsol against r²SCAN": {"on_each_member's_sign": {"agree": 5, "disagree": 0}, "on_each_pair's_order": {"agree": 9, "disagree": 0, "too_close_to_tell": 1}, "mean_difference": 0.012, "mean_absolute_difference_as_percent_of_the_mean_size": 20.5, "mean_absolute_difference_in_changes_between_members_as_percent_of_their_mean_size": 27.6}, "RPBE against r²SCAN": {"on_each_member's_sign": {"agree": 5, "disagree": 0}, "on_each_pair's_order": {"agree": 9, "disagree": 0, "too_close_to_tell": 1}, "mean_difference": 0.048, "mean_absolute_difference_as_percent_of_the_mean_size": 25.4, "mean_absolute_difference_in_changes_between_members_as_percent_of_their_mean_size": 30.2}}}]}